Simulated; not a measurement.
{"material": "FeAl on AlGaN₂(0001)", "family": "contacts to nitride semiconductors", "design": {"semiconductor": "AlGaN2", "face": "(0001)", "contact": "FeAl"}, "method": "Our DFT code. The contact is strained by up to 7% to fit the semiconductor's face, in up to eight orientations. For each, the learned potential PET-MAD searches where the two crystals end and how their outer atoms lie. Cells are ranked by its interface energy plus its energy for straining 1 nm of the contact. The lowest four, of those within 0.4 J/m² of the lowest, are relaxed in r²SCAN with PAW at 480 eV. Each alternates semiconductor and contact, with no vacuum and two interfaces, which are searched separately. Unless the face is polar, its barrier is the mean of the two. The electrostatic potential in the semiconductor's middle places the bulk's HSE06 band edges against r²SCAN's Fermi level, and the result is the mean over the cells. A cell's k-mesh is shifted to leave out the zone's centre and its other high-symmetry points, so that r²SCAN's narrow gap holds the Fermi level back less. VASP supplied the edges' small steps from the k-mesh to the true extrema, and the valence edge's rise by spin–orbit coupling.", "check_against_measurements": {"summary": "This method failed its comparison with measurements on such contacts. Against published electron barriers of 13 contacts on GaN and AlN, it was 1.16 eV off (root mean square), though studies of n-type and p-type layers differ by more than that among themselves. Within one study, the difference between two contacts was 1.00 eV off, which is worse than the 0.42 eV of predicting none. AlGaN₂, BN, most compounds and interface energies are unchecked. That comparison came before the search was made to favour stoichiometric faces, and a rerun of most of its cases was still worse than predicting none. The calculated gaps of GaN and AlN are 3.15 and 5.61 eV, against a measured 3.43 (Liu et al., MRS Proceedings) and 6.02 (Physical Review B 82, 075208, 2010). So these values are this method's, and aren't known to be a real contact's.", "properties": {}}, "no_result": "1 of its 1 cells gave no result, as their electrons didn't reach self-consistency, their distances or energies were impossible, or their runs were lost.", "run_times": ["structure search with the learned potential PET-MAD, 5 runs (103 to 187 atoms): 557 to 888 s each on 16 vCPUs (AMD EPYC, Intel Xeon)."]}